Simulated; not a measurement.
{"formula": "Pd3GaAs", "space_group": "Pmc2_1", "property": "Bader charges", "method": {"name": "r²SCAN, with Bader's analysis of the density", "program": "our DFT code", "known_error": "In our tests on over 100 crystals, our DFT code's and VASP's mean charges of an element differed by 0.01 e in the median, and by about 0.3 e at most, in perchlorates, where our DFT code's match a calculation with all the electrons."}, "notes": ["A Bader charge is not an oxidation state: in a salt it's usually smaller, and in an alloy it also counts how the atoms share the space.", "Our own script averages the atoms' charges, and gives any maximum of the density on a bond between two like atoms of a non-metal or metalloid to those atoms.", "Electrons between the atoms, as in an electride, count as an atom's unless the density has a maximum there."], "values": {"mean_charges_e": {"Pd": -0.26, "Ga": 0.64, "As": 0.15}, "mean_basin_volumes_Å3": {"Pd": 17.6, "Ga": 13.3, "As": 19.8}}, "structure": {"cell": {"a": 4.065, "b": 7.433, "c": 5.692}, "sites": [["Pd", "2a", 0, 0.0608, 0], ["Pd", "2a", 0, 0.3109, 0.3848], ["Pd", "2b", 0.5, 0.194, 0.7003], ["Ga", "2b", 0.5, 0.1449, 0.2509], ["As", "2a", 0, 0.3653, 0.8092]], "relaxed_in": "r²SCAN", "starting_structure": "a calculated one from the Alexandria database"}, "ground_state": {"method": "r²SCAN", "program": "our DFT code", "energy_above_hull_meV_per_atom": 92, "magnetic_order": "none"}, "run_times": {"this_property": ["Our DFT code, r²SCAN single point with Bader charges (10 atoms, 540 k-points): 76 s on 4 vCPUs (Intel Xeon)."]}}